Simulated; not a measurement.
{"formula": "Ca3Ni2Sn4", "space_group": "C2/m", "property": "Mössbauer parameters", "of": {"nucleus": "119Sn"}, "method": {"name": "r²SCAN", "program": "dft", "known_error": "In our tests its isomer shifts missed 27 measured ones by 0.12 mm/s on average, and its splittings were typically a quarter off, and too large for tin(II)."}, "notes": ["The parameters are for atoms at rest. Velocities are for the γ ray of 23.87 keV. The splitting has the sign of eQVzz, for the excited level's tabulated quadrupole moment Q of −132 mb (Stone, IAEA, INDC(NDS)-0833, 2021). A site's number counts its element's sites in the structure's order.", "The isomer shift is against CaSnO₃ or SnO₂, from the density at the nucleus by a straight line that is fitted to the measured shifts of 27 sites. How well it ranks similar crystals hasn't been tested.", "Spin–orbit coupling is left out, which can move the gradients at and beside Sn. In our tests it moved some heavy elements' by next to nothing, and Bi's in Bi₂Se₃ by over half."], "values": {"sites": {"Sn1": {"isomer_shift_mm_per_s": 1.91, "quadrupole_splitting_mm_per_s": 1.47, "Vzz_1e21_V_per_m2": -16.2, "asymmetry": 0.76, "Vzz_axis": "along b"}, "Sn2": {"isomer_shift_mm_per_s": 2.03, "quadrupole_splitting_mm_per_s": 1.31, "Vzz_1e21_V_per_m2": -15.4, "asymmetry": 0.41, "Vzz_axis": "at 48° to its shortest bond (to Ni)"}}, "mean_isomer_shift_mm_per_s": 1.97}, "structure": {"cell": {"a": 11.208, "b": 4.57, "c": 8.668, "beta": 105.23}, "sites": [["Ca", "2a", 0, 0, 0], ["Ca", "4i", 0.3832, 0, 0.3113], ["Ni", "4i", 0.313, 0, 0.6347], ["Sn", "4i", 0.1078, 0, 0.4091], ["Sn", "4i", 0.2882, 0, 0.9147]], "relaxed_in": "r²SCAN", "starting_structure": "a calculated one from the Alexandria database"}, "ground_state": {"method": "r²SCAN", "program": "dft", "energy_above_hull_meV_per_atom": 20, "magnetic_order": "none"}, "notes_on_the_results": {"notes": ["By Löwdin's projections, Sn1's valence shell holds 1.48 s and 3.13 p electrons, of which the p orbital along the axis of Vzz holds 1.15 electrons, and the two across it 0.99 each on average; Sn2's valence shell holds 1.45 s and 3.06 p electrons, of which the p orbital along the axis of Vzz holds 1.19 electrons, and the two across it 0.94 each on average. These counts move charge from anions to cations, so they compare only between sites with like neighbours, and to about 0.03 electron. In our tests such counts followed large changes of a gradient, but not always those of about 10%. In a few test crystals an s electron was worth about +3.6 mm/s of shift, and a p electron −0.4."]}, "run_times": {"this_property": ["r²SCAN single point with electric field gradients, 2 runs (9 atoms): 18 s (972 k-points) and 35 s (1,920 k-points) on 16 vCPUs (AMD EPYC).", "r²SCAN single point (9 atoms, 480 k-points): 17 s on 16 vCPUs (AMD EPYC).", "Together these used 19 vCPU-minutes."]}}